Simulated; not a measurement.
{"formula": "Cs5OBrCl2", "space_group": "Immm", "property": "effective masses", "method": {"name": "r²SCAN+rVV10 without spin–orbit coupling or phonons, as the bare bands' conductivity masses, averaged over each edge's carriers at 300 K", "program": "The DFT code and BoltzTraP2 26.3.1"}, "notes": ["A carrier's mass is the harmonic mean over directions.", "The distance to the next band is the least at one k-point, among the states within 0.1 eV of the edge.", "Values are capped at 50 mₑ. A heavier mass is only rough, and the interpolation's noise can make it far too light.", "Coordinates of k are in the reciprocal axes of the conventional cell."], "caution": "Some of these results are doubtful; see the notes after them.", "values": {"electron_mass_mₑ": 0.44, "electron_masses_by_direction_mₑ": {"along a": 0.42, "along b": 0.44, "along c": 0.48}, "electron_density_of_states_mass_mₑ": 0.43, "effective_density_of_conduction_states_at_300_K_per_cm3": 7.2e+18, "conduction_bottom_at": "Γ", "distance_to_the_next_conduction_band_eV": 0.86, "hole_mass_mₑ": 0.97, "hole_masses_by_direction_mₑ": {"along a": 0.32, "along b": "over 50", "along c": "over 50"}, "hole_density_of_states_mass_mₑ": 5.9, "effective_density_of_valence_states_at_300_K_per_cm3": 3.6e+20, "valence_top_at": "zone-boundary point k = (0, 0.5, 0.5)", "distance_to_the_next_valence_band_eV": 0.8}, "structure": {"cell": {"a": 5.543, "b": 7.87, "c": 16.663}, "sites": [["Cs", "2a", 0, 0, 0], ["Cs", "8l", 0, 0.2548, 0.3761], ["O", "2b", 0, 0.5, 0.5], ["Br", "2d", 0.5, 0, 0.5], ["Cl", "4i", 0, 0, 0.203]], "relaxed_in": "r²SCAN+rVV10", "starting_structure": "a calculated one from the Alexandria database"}, "ground_state": {"method": "r²SCAN+rVV10", "program": "dft", "energy_above_hull_meV_per_atom": 62, "magnetic_order": "none"}, "notes_on_the_results": {"notes": ["The valence band comes within 0.02 eV of its top at Γ too.", "Holes, whose edge lies at the zone-boundary point k = (0, 0.5, 0.5): 0.32 mₑ along a, 980 along b and 5700 along c, with a harmonic mean of 0.97. Their band comes within 0.02 eV of that edge at Γ, where the gap counts as direct. Their density-of-states mass, with all bands and valleys, is 5.94 mₑ. At the edge's own wavevector, the next band lies 0.89 eV lower. Among the states within 0.1 eV of the edge, that vertical distance falls to about 0.80 eV.", "The gap of these bands, 1.05 eV, is well under HSE06's with spin–orbit coupling, 1.96, so their edges may be other states than the real ones, or have other shapes.", "The remaining notes are on the crystal's structure and ground state.", "At its size, the gap in r²SCAN+rVV10 is typically 20 to 40% too narrow, by our tests, and can be under half the real one."], "on_the_method": {"known_error": "These bands' gap is far from HSE06's, which our tests don't cover, and a light band's mass can then be off by a factor of two or more."}}, "run_times": {"this_property": ["r²SCAN+rVV10 single point with band energies, 2 runs (9 atoms, 24 k-points): 12 s (bands at 1 k-point) and 20 s (bands at 31 k-points) on 4 vCPUs (Intel Xeon).", "r²SCAN+rVV10 single point with band energies, 5 runs (9 atoms, 24 k-points): from 11 s (bands at 249 k-points) to 18 s (bands at 320 k-points) on 16 vCPUs (Intel Xeon), summing to 68 s.", "BoltzTraP2, band interpolation and Boltzmann transport (9 atoms, 2 bands, 613 irreducible k-points): 9 s on 4 vCPUs (Intel Xeon).", "Together these used 21 vCPU-minutes."]}}